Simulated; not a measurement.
{"formula": "C8H8ClNO", "space_group": "Cc", "property": "Bader charges", "method": {"name": "r²SCAN+rVV10, with Bader's analysis of the density", "program": "our DFT code", "known_error": "In our tests on over 100 crystals, our DFT code's and VASP's mean charges of an element differed by 0.01 e in the median, and by about 0.3 e at most, in perchlorates, where our DFT code's match a calculation with all the electrons."}, "notes": ["Sites are numbered by element in the order of the structure's list, and are given only where an element's atoms differ by 0.05 e or more.", "A Bader charge is not an oxidation state: in a salt it's usually smaller, and in an alloy it also counts how the atoms share the space.", "Our own script averages the atoms' charges, and gives any maximum of the density on a bond between two like atoms of a non-metal or metalloid to those atoms.", "The remaining notes are on the crystal's structure and ground state.", "In a crystal of molecules, the gap in r²SCAN+rVV10 was typically 35 to 45% narrower than by G₀W₀ in our tests."], "values": {"mean_charges_e": {"C": 0.23, "H": 0.13, "O": -1.25, "N": -1.37, "Cl": -0.29}, "charges_of_unlike_sites_e": {"C1": -0.03, "C2": -0.04, "C3": 1.57, "C4": -0.04, "C5": 0.07, "C6": 0.37, "C7": -0.01, "C8": -0.03, "H1": 0.05, "H2": 0.1, "H3": 0.12, "H4": 0.05, "H5": 0.05, "H6": 0.12, "H7": 0.04, "H8": 0.51}, "mean_basin_volumes_Å3": {"C": 10.0, "H": 6.0, "O": 16.7, "N": 13.2, "Cl": 30.9}}, "structure": {"cell": {"a": 4.91, "b": 18.236, "c": 8.577, "beta": 98.08}, "sites": [["C", "4a", 0, 0.0189, 0], ["C", "4a", 0.0738, 0.1197, 0.8296], ["C", "4a", 0.1561, 0.2614, 0.4728], ["C", "4a", 0.2374, 0.0383, 0.0994], ["C", "4a", 0.2616, 0.1989, 0.3798], ["C", "4a", 0.3123, 0.1392, 0.9301], ["C", "4a", 0.3951, 0.098, 0.0658], ["C", "4a", 0.4187, 0.4399, 0.365], ["H", "4a", 0.0123, 0.1518, 0.724], ["H", "4a", 0.0805, 0.3878, 0.6428], ["H", "4a", 0.0966, 0.1599, 0.3425], ["H", "4a", 0.2328, 0.4542, 0.2871], ["H", "4a", 0.3005, 0.0067, 0.2054], ["H", "4a", 0.3393, 0.2193, 0.2749], ["H", "4a", 0.3774, 0.4726, 0.0277], ["H", "4a", 0.3972, 0.2188, 0.7727], ["O", "4a", 0.2397, 0.2734, 0.6125], ["N", "4a", 0.46, 0.1995, 0.8843], ["Cl", "4a", 0.0336, 0.3498, 0.9936]], "relaxed_in": "r²SCAN+rVV10", "starting_structure": "a measured one from the Crystallography Open Database"}, "ground_state": {"method": "r²SCAN+rVV10", "program": "our DFT code", "energy_above_hull_meV_per_atom": 234, "magnetic_order": "none"}, "notes_on_the_results": {"notes": ["The remaining notes are on the crystal's structure and ground state.", "Its volume ends 8% smaller than in the measured structure from which it began. The calculation leaves out thermal and zero-point expansion."]}, "run_times": {"this_property": ["Our DFT code, r²SCAN+rVV10 single point with Bader charges (38 atoms, 128 k-points): 23 s on 16 vCPUs (AMD EPYC)."]}}